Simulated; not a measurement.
{"material": "amorphous Hf₀.₆Y₀.₄O₁.₈ on Si", "family": "amorphous insulators on silicon, germanium and other cubic channels", "design": {"channel": "Si", "host": "Hf", "guest": "Y", "share": 0.4, "nitrogen": 0}, "what": "one cell of amorphous Hf₀.₆Y₀.₄O₁.₈", "formula": "Hf21Y14O63", "method": "Quenched from the melt with the learned potential PET-MAD, which also gave the vibrations, and relaxed with its cell in r²SCAN (our DFT code). The gap with vibrations is from one snapshot, so its difference from the gap at rest is noisy. A gap is at Γ. It passes over one filled level for every 20 anions, and up to as many empty ones that are spread over fewer than ten atoms. The optical permittivity is from r²SCAN in VASP.", "check_against_measurements": {"summary": "This method failed its check, against internal photoemission from one group on 12 channels and photoemission from seven groups on silicon. Between channels, a change in the insulator's conduction edge over the channel's valence edge was 0.68 eV off (root mean square), where 0.5 was allowed and predicting no change gives 0.70. A change of insulator was 0.69 eV off for electrons, against 0.64, and 0.87 for holes, against 0.92. Without silica, both were about twice as far off as predicting no change. Against internal photoemission, the conduction edges of insulators other than silica lay 0.5 eV too low on silicon, on average, and 0.5 eV too high on germanium. Barriers for holes were 0.7 eV too high on average, and Al₂O₃'s and HfO₂'s on silicon 0.9 to 2.3 eV too high. Nine of the alloy channels weren't compared, SiGe among them. The channel's gap, which the barrier for electrons subtracts, is unchecked, as are the density, the permittivity and the bonds.", "properties": {}}, "caveats": ["By our own rule, a cell is partly crystallised if its cations' strongest Bragg peak is over half a perfect crystal's. Glassy ones have 0.15 to 0.4 of it, and some lie between.", "The hybrid's gaps of these glasses can miss those of real films by about 2 eV either way. Silica's is 9.9 eV against a measured 8.9 (Afanas'ev and Stesmans, 2000)."], "quench_ps": 13.8, "partly_crystallised": false, "density_g_cm3": 6.99, "optical_permittivity_zz": 3.814, "gap_ev": {"r2scan": 4.444, "hse06": 5.475, "dielectric_dependent_pbe0": 6.335, "dielectric_dependent_pbe0_with_vibrations": 6.132}, "cations": {"Hf": {"anions_around": 5.952, "median_bond_angstrom": 2.092}, "Y": {"anions_around": 6.357, "median_bond_angstrom": 2.287}}, "largest_force_left_ev_angstrom": 0.021, "structure_from_learned_potential": {"lattice_angstrom": [[11.215, 0.0, 0.0], [0.0, 11.215, 0.0], [0.0, 0.0, 11.215]], "sites_fractional": [["O", 0.0875, 0.6184, 0.3694], ["Hf", 0.2291, 0.6382, 0.2191], ["Hf", 0.5106, 0.4025, 0.1479], ["O", 0.4888, 0.3307, 0.3184], ["Hf", 0.8056, 0.421, 0.1649], ["Hf", 0.1021, 0.7147, 0.9811], ["O", 0.914, 0.7737, 0.9725], ["O", 0.3092, 0.4474, 0.5341], ["Y", 0.1007, 0.099, 0.9036], ["O", 0.2888, 0.7374, 0.3578], ["O", 0.9744, 0.3717, 0.5374], ["O", 0.8834, 0.5509, 0.2522], ["O", 0.3754, 0.9087, 0.8291], ["O", 0.2801, 0.7504, 0.0653], ["Y", 0.8614, 0.1761, 0.728], ["Y", 0.4236, 0.9419, 0.4864], ["O", 0.4196, 0.5861, 0.168], ["O", 0.2897, 0.9896, 0.1408], ["O", 0.7051, 0.2528, 0.8219], ["Hf", 0.8326, 0.6028, 0.8825], ["O", 0.2599, 0.6677, 0.837], ["Hf", 0.583, 0.6795, 0.2558], ["O", 0.0301, 0.0397, 0.0727], ["O", 0.1894, 0.5434, 0.038], ["O", 0.8834, 0.4617, 0.7758], ["O", 0.3878, 0.2774, 0.0896], ["O", 0.5449, 0.82, 0.1513], ["O", 0.017, 0.1046, 0.4127], ["O", 0.998, 0.0419, 0.6574], ["Hf", 0.2426, 0.8315, 0.75], ["O", 0.5447, 0.0404, 0.8837], ["Hf", 0.4294, 0.0747, 0.7589], ["O", 0.6399, 0.5204, 0.2067], ["Hf", 0.8929, 0.9319, 0.0551], ["O", 0.7717, 0.3165, 0.3265], ["O", 0.1647, 0.28, 0.9928], ["O", 0.5025, 0.0647, 0.354], ["Y", 0.126, 0.9978, 0.243], ["Hf", 0.2868, 0.5448, 0.6858], ["O", 0.2772, 0.986, 0.6409], ["O", 0.9276, 0.8917, 0.2332], ["Y", 0.8732, 0.9737, 0.4197], ["Hf", 0.3298, 0.3048, 0.9189], ["O", 0.4687, 0.541, 0.699], ["Y", 0.1398, 0.4378, 0.4363], ["Y", 0.0469, 0.4101, 0.8935], ["O", 0.5223, 0.0655, 0.1235], ["Hf", 0.1257, 0.3413, 0.1627], ["O", 0.2275, 0.4596, 0.2606], ["O", 0.0702, 0.7168, 0.1621], ["Y", 0.659, 0.1423, 0.9918], ["Y", 0.6257, 0.1883, 0.4494], ["O", 0.4969, 0.716, 0.9185], ["O", 0.2389, 0.4225, 0.8072], ["O", 0.8598, 0.6728, 0.4827], ["O", 0.8038, 0.17, 0.5385], ["Y", 0.3703, 0.1431, 0.2329], ["Hf", 0.1644, 0.7288, 0.4893], ["O", 0.7892, 0.5354, 0.0291], ["Y", 0.9149, 0.875, 0.7424], ["O", 0.6663, 0.5296, 0.8134], ["O", 0.3037, 0.7232, 0.6102], ["Y", 0.4234, 0.9126, 0.0233], ["O", 0.8743, 0.0171, 0.8737], ["Hf", 0.9277, 0.7044, 0.2999], ["O", 0.1806, 0.1917, 0.2297], ["Hf", 0.6168, 0.9673, 0.2408], ["Hf", 0.9092, 0.259, 0.4174], ["O", 0.4504, 0.4504, 0.9637], ["Hf", 0.5959, 0.3736, 0.7559], ["Hf", 0.1264, 0.0021, 0.5373], ["Hf", 0.6895, 0.7615, 0.4963], ["O", 0.6067, 0.352, 0.5804], ["O", 0.5646, 0.779, 0.623], ["O", 0.0941, 0.8325, 0.6329], ["O", 0.7639, 0.7302, 0.7688], ["Hf", 0.5788, 0.6796, 0.7673], ["O", 0.5107, 0.0785, 0.5975], ["O", 0.7462, 0.7585, 0.2989], ["Y", 0.9262, 0.5394, 0.6093], ["O", 0.287, 0.1373, 0.8565], ["O", 0.1141, 0.8708, 0.8746], ["O", 0.7955, 0.8886, 0.5717], ["O", 0.6556, 0.3153, 0.0927], ["Hf", 0.3669, 0.6093, 0.9823], ["O", 0.257, 0.0222, 0.4067], ["O", 0.0127, 0.241, 0.8129], ["O", 0.0235, 0.3441, 0.3103], ["O", 0.5815, 0.6192, 0.4278], ["O", 0.019, 0.61, 0.8634], ["O", 0.962, 0.3678, 0.0789], ["O", 0.7377, 0.9964, 0.0964], ["Y", 0.4902, 0.4586, 0.4698], ["O", 0.1183, 0.5757, 0.5964], ["O", 0.0667, 0.8696, 0.4178], ["O", 0.4574, 0.2661, 0.7897], ["O", 0.7353, 0.0641, 0.3346], ["O", 0.5706, 0.8496, 0.3875]]}, "structure_after_r2scan": {"lattice_angstrom": [[11.524, -0.405, -0.067], [-0.405, 11.175, 0.179], [-0.067, 0.179, 11.086]], "sites_fractional": [["O", 0.0843, 0.6366, 0.3483], ["Hf", 0.2131, 0.6439, 0.2031], ["Hf", 0.5217, 0.4029, 0.1754], ["O", 0.5056, 0.3081, 0.3385], ["Hf", 0.8111, 0.4226, 0.1657], ["Hf", 0.0686, 0.7101, 0.9467], ["O", 0.8872, 0.7542, 0.9453], ["O", 0.3023, 0.4549, 0.5384], ["Y", 0.1099, 0.097, 0.8553], ["O", 0.292, 0.7272, 0.3443], ["O", 0.9822, 0.3933, 0.5461], ["O", 0.8945, 0.5796, 0.2043], ["O", 0.3464, 0.931, 0.8431], ["O", 0.3379, 0.7126, 0.0901], ["Y", 0.8543, 0.1628, 0.741], ["Y", 0.4428, 0.9057, 0.5089], ["O", 0.4635, 0.5427, 0.2805], ["O", 0.2989, 0.9634, 0.1282], ["O", 0.7168, 0.2411, 0.8379], ["Hf", 0.8066, 0.588, 0.866], ["O", 0.22, 0.6894, 0.8274], ["Hf", 0.5952, 0.6679, 0.2713], ["O", 0.0231, 0.0297, 0.0291], ["O", 0.1556, 0.5665, 0.0186], ["O", 0.8022, 0.4611, 0.732], ["O", 0.4174, 0.2619, 0.0972], ["O", 0.5721, 0.8051, 0.151], ["O", 0.9947, 0.1044, 0.4416], ["O", 0.0027, 0.0498, 0.6847], ["Hf", 0.227, 0.8543, 0.7414], ["O", 0.5372, 0.0379, 0.8924], ["Hf", 0.4233, 0.0951, 0.7774], ["O", 0.6654, 0.5343, 0.1825], ["Hf", 0.8728, 0.931, 0.0249], ["O", 0.8048, 0.3361, 0.3284], ["O", 0.1826, 0.317, 0.01], ["O", 0.496, 0.0388, 0.3651], ["Y", 0.123, 0.9579, 0.1864], ["Hf", 0.2908, 0.5725, 0.6685], ["O", 0.2305, 0.0372, 0.6773], ["O", 0.9249, 0.8748, 0.1931], ["Y", 0.8731, 0.9704, 0.3681], ["Hf", 0.347, 0.3224, 0.9393], ["O", 0.4683, 0.5759, 0.6552], ["Y", 0.1412, 0.4617, 0.4351], ["Y", 0.0241, 0.4047, 0.9379], ["O", 0.5244, 0.0433, 0.1328], ["Hf", 0.1293, 0.3066, 0.1877], ["O", 0.2134, 0.4633, 0.2442], ["O", 0.1013, 0.76, 0.1214], ["Y", 0.6459, 0.1504, 0.0082], ["Y", 0.61, 0.183, 0.4682], ["O", 0.4634, 0.7201, 0.8794], ["O", 0.2945, 0.4683, 0.8222], ["O", 0.8755, 0.6695, 0.4783], ["O", 0.7878, 0.1986, 0.5615], ["Y", 0.3777, 0.1154, 0.2288], ["Hf", 0.1728, 0.7635, 0.4632], ["O", 0.8443, 0.4663, 0.9849], ["Y", 0.9089, 0.8691, 0.7247], ["O", 0.6318, 0.5372, 0.8472], ["O", 0.3099, 0.7608, 0.6096], ["Y", 0.4377, 0.8917, 0.0225], ["O", 0.8356, 0.9893, 0.8518], ["Hf", 0.9282, 0.7148, 0.3018], ["O", 0.188, 0.1474, 0.2325], ["Hf", 0.6155, 0.9558, 0.2561], ["Hf", 0.91, 0.2659, 0.4435], ["O", 0.4267, 0.4777, 0.0273], ["Hf", 0.6363, 0.3718, 0.7586], ["Hf", 0.1112, 0.0122, 0.5408], ["Hf", 0.712, 0.7582, 0.5098], ["O", 0.5877, 0.3444, 0.5905], ["O", 0.5804, 0.8116, 0.6242], ["O", 0.0832, 0.843, 0.6145], ["O", 0.7619, 0.7063, 0.7122], ["Hf", 0.5692, 0.6838, 0.751], ["O", 0.4908, 0.0751, 0.6127], ["O", 0.7619, 0.7891, 0.3249], ["Y", 0.9369, 0.555, 0.62], ["O", 0.2888, 0.1678, 0.866], ["O", 0.0882, 0.871, 0.8545], ["O", 0.8249, 0.9009, 0.5479], ["O", 0.6608, 0.3185, 0.1112], ["Hf", 0.3353, 0.6056, 0.9532], ["O", 0.2515, 0.9441, 0.4569], ["O", 0.0031, 0.25, 0.8304], ["O", 0.0597, 0.3101, 0.3509], ["O", 0.6299, 0.6029, 0.4481], ["O", 0.986, 0.5923, 0.8218], ["O", 0.9705, 0.3368, 0.1217], ["O", 0.7476, 0.0104, 0.1031], ["Y", 0.4872, 0.4632, 0.4728], ["O", 0.1339, 0.6025, 0.5815], ["O", 0.0495, 0.8687, 0.3806], ["O", 0.4861, 0.2811, 0.8294], ["O", 0.7248, 0.0708, 0.3483], ["O", 0.5682, 0.8222, 0.3907]]}, "run_times": ["r²SCAN and HSE06 on the channel's crystal in our DFT code (8 atoms): 26 s on 16 vCPUs (Intel Xeon).", "melt, quench and vibrations of the glass with PET-MAD, 6 runs (98 atoms): 840 to 2,574 s each on 4 vCPUs (AMD EPYC, Intel Xeon).", "r²SCAN relaxation of the glass in our DFT code, 6 runs (98 atoms): 110 to 1,325 s each on 16 vCPUs (AMD EPYC, Intel Xeon).", "levels of the glass in our DFT code, once with HSE06 and twice with dielectric-dependent PBE0, 6 runs (98 atoms): 412 to 1,794 s each on 16 vCPUs (AMD EPYC, Intel Xeon).", "melt and quench of the insulator on the channel with PET-MAD, 10 runs (216 atoms): 438 to 1,717 s each on 16 vCPUs (AMD EPYC, Intel Xeon).", "r²SCAN relaxation of the stack in our DFT code, 10 runs (216 atoms): 121 to 607 s each on 16 vCPUs (AMD EPYC, Intel Xeon)."]}